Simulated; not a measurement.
{"formula": "Sr3Ag2Au3", "space_group": "Cmcm", "property": "orbital make-up of the electronic states", "method": {"name": "r²SCAN, with Löwdin's projections of the states", "program": "our DFT code", "known_error": "In our tests on 61 crystals, our DFT code and VASP agreed within 0.05 eV on a centre and 1 point on a share nine times in ten, but another choice of orbitals often changes a share by 10 to 60% of itself, and typically moves a centre by 0.1 eV, or by 0.3 for an early metal's d and 0.7 for a metal's p."}, "notes": ["Our DFT code projects the states on free atoms' orbitals, made orthogonal by Löwdin's method, and our own script averages over energy, so counts and shares are approximate.", "A shell's centre is the mean energy of the middle 80% of its filled states, over all its element's atoms, and its marks are the means around their 10% and 90% points. Its count includes its share of the bonds, so a formally empty shell has one too.", "Energies are from the Fermi level, and states are counted down to −12 eV. A shell may have gaps between its marks, so its centre is a mean and needn't be a level. Weight in a distant band can pull a mark far out, and the centre too.", "Densities of states are of both spins, and are converged to about 5%, except beside narrow peaks and in dips. Those at the Fermi level are averaged over about 0.1 eV, so beside a steep edge they take in its tail.", "The empty d shell of Sr is projected on for the shares, and not for the counts.", "The d shell of Sr is wide enough to take in part of the neighbours' states, so its weight at the Fermi level can be too high.", "These states are calculated without spin–orbit coupling, which would split Au 5d."], "caution": "Some of these results are doubtful; see the notes after them.", "structure": {"cell": {"a": 4.678, "b": 11.422, "c": 15.757}, "sites": [["Sr", "4c", 0, 0.1319, 0.25], ["Sr", "8f", 0, 0.4098, 0.1023], ["Ag", "8f", 0, 0.2898, 0.6006], ["Au", "4c", 0, 0.8451, 0.25], ["Au", "8f", 0, 0.1088, 0.0423]], "relaxed_in": "r²SCAN", "starting_structure": "a calculated one from the Alexandria database"}, "values": {"filled_shells": {"Ag 4d": {"electrons_per_atom": 9.9, "centre_eV": -4.94, "lower_mark_eV": -5.8, "upper_mark_eV": -3.6}, "Au 5d": {"electrons_per_atom": 9.9, "centre_eV": -4.52, "lower_mark_eV": -5.6, "upper_mark_eV": -3.5}}, "states_at_the_fermi_level_per_eV_per_atom": 0.28, "mean_states_per_eV_per_atom_in_ranges_from_the_fermi_level": {"−1.5 to 0 eV": 0.31, "−0.3 to 0 eV": 0.3, "0 to 0.3 eV": 0.37, "0 to 1.5 eV": 0.59}, "shares_at_the_fermi_level_percent": {"Sr 4d": 44, "Au 5d": 4, "Ag 4d": 2, "the rest": 49}, "states_at_the_fermi_level_per_eV_per_atom_of_its_element": {"Sr 4d": 0.33, "Ag 4d": 0.024, "Au 5d": 0.032}}, "ground_state": {"method": "r²SCAN", "program": "our DFT code", "energy_above_hull_meV_per_atom": 18, "magnetic_order": "none"}, "notes_on_the_results": {"notes": ["Within 1.5 eV of the Fermi level the density of states, per eV and atom and averaged over about 0.1 eV, is highest (0.74) at +1.35 eV. Within 1.5 eV of the Fermi level it is lowest (0.24) at −0.70 eV.", "The rest of the states lies in shells that aren't named, such as most elements' outer s, or in no orbital, as between the atoms. At the Fermi level it is so large that the named shells are a poor description. Most metals' empty p shells aren't projected on, so their neighbours' counts and shares take in part of that weight."]}, "run_times": {"this_property": ["Our DFT code, r²SCAN single point with density of states, 2 runs (16 atoms, 192 k-points, 1,125-point k-mesh for the density of states): 85 s to 3.0 min each on 16 vCPUs.", "Of these, the runs added for the analysis of the shells (methods run: r²SCAN) used 48 vCPU-minutes.", "Of these, the runs added for the analysis of the Fermi level (methods run: r²SCAN) used 23 vCPU-minutes.", "A calculation may also rest on runs that weren't added for it."]}}